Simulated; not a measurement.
{"formula": "HgTe", "space_group": "F-43m", "property": "the elastic constants, and the bulk, shear and Young's moduli", "method": {"name": "small strains, starting from the crystal as relaxed in SCAN", "program": "VASP 6.6.1", "run_in": "SCAN", "as_run": ["VASP strained the relaxed crystal, in SCAN."], "in_general": "The cell is strained slightly along each independent direction, its atoms are relaxed, and the elastic constants are read from the stresses, in the ground state's own method and magnetic order. The moduli are Hill's means for a dense polycrystal at 0 K. They say how a perfect crystal gives at first, and nothing of when it yields or breaks. Our DFT code, VASP or ABINIT gives the forces and stresses, and our own scripts fit the constants to them. Outside our DFT code they also relax the atoms, and they correct VASP's stress for its cutoff."}, "notes": ["VASP strained the relaxed crystal, in SCAN."], "values": {"bulk_modulus_in_GPa": 42, "shear_modulus_in_GPa": 14, "Young's_modulus_in_GPa": 39}, "structure": {"cell": {"a": 6.489}, "sites": [["Hg", "4a", 0, 0, 0], ["Te", "4c", 0.25, 0.25, 0.25]], "relaxed_in": "SCAN", "starting_structure": "a measured one from the Crystallography Open Database"}, "notes_on_the_results": {"notes": ["Elastic constants in GPa (atoms relaxed under strains of about 2%): C₁₁ = 52.1, C₁₂ = 36.2, C₄₄ = 21.6.", "A polycrystal, by Hill's mean: bulk modulus 41.5 GPa, shear modulus 14.5 GPa, Young's modulus 38.9 GPa, Poisson's ratio 0.34."]}, "run_times": {"this_calculation": ["The learned potential PET-OMat, finite-difference Hessian to precondition DFT's relaxation, 2 runs (2 atoms): 14 to 15 s each on 4 vCPUs (Intel Xeon).", "VASP, SCAN relaxation in a fixed cell for the elastic constants, 2 runs (2 atoms, 18×18×18 k-mesh, 4 steps): 11 min each on 16 vCPUs.", "Together these used 5.8 vCPU-hours."]}}